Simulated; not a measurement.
{"formula": "TlSbTe2", "space_group": "R-3m", "property": "surface energy and band edges", "of": {"face": "(1 0 -1 1)", "termination": "half a plane of Tl, with Te at 0.91 Å beneath it as cut"}, "method": {"name": "r²SCAN+rVV10 on a slab, with HSE06 for the band edges that are marked so", "program": "dft", "known_error": "In our tests on ten faces, ionisation energies were on average 0.4 eV off in HSE06 and 0.8 in r²SCAN, and up to 1.1 and 1.7 too low (MgO), and seven faces' affinities 0.3 and 0.4 eV off on average, and up to 0.9 and 1.2; the surface energy is untested."}, "notes": ["The cut leaves half of one plane on each side, and a face that ends in a whole plane can have very different values.", "The cut breaks 8.5 Tl–Te (3.36 Å) and 5.7 Sb–Te (3.09 Å) bonds per nm², for the two new faces together.", "The slab is bare and stoichiometric. A learned potential (PET-OMat) chose its cut and starting positions, from which r²SCAN+rVV10 relaxed it, with its middle held. A reconstruction may have been missed.", "The remaining notes are on the crystal's structure and ground state.", "The ground state's two gaps alone don't show whether spin–orbit coupling has inverted the bands.", "Without spin–orbit coupling, a narrow gap in r²SCAN+rVV10 of a compound of Sb, Te, Hg or Tl can be too wide as well as too narrow.", "With spin–orbit coupling a gap in r²SCAN+rVV10 is usually too narrow, unless the bands are inverted, so it needn't be nearer the real one than the gap without."], "caution": "Some of these results are doubtful; see the notes after them.", "values": {"surface_energy_J_per_m2": 0.4, "ionisation_energy_eV": 4.29, "electron_affinity_eV": 4.09, "ionisation_energy_hse06_eV": 4.34, "electron_affinity_hse06_eV": 4.02, "gap_at_face_eV": 0.2, "tensile_surface_stress_averaged_over_directions_N_per_m": 0.0, "outer_atoms_move_out_from_slab_middle_A": {"Tl": -0.17}}, "structure": {"cell": {"a": 4.438, "c": 23.419}, "sites": [["Tl", "3a", 0, 0, 0], ["Sb", "3b", 0, 0, 0.5], ["Te", "6c", 0, 0, 0.2402]], "relaxed_in": "r²SCAN+rVV10", "starting_structure": "a measured one from the Crystallography Open Database", "slab": {"atoms": 48, "thickness_A": 22.8, "surface_cell": {"a": 8.22, "b": 8.88, "gamma": 74.3}}}, "ground_state": {"method": "r²SCAN+rVV10", "program": "dft", "energy_above_hull_meV_per_atom": 0, "magnetic_order": "none"}, "notes_on_the_results": {"notes": ["The values leave out spin–orbit coupling, which takes the crystal's gap from 0.20 to 0.07 eV, and can move both band edges. If it inverts the bands, the real face may have states that cross the gap.", "Another cut of this face gives 0.36 J/m².", "The remaining notes are on the crystal's structure and ground state.", "Learned potentials relaxed some other structures of this formula and put them higher, and DFT didn't calculate them, so one may still be lower."]}, "run_times": {"this_property": ["The learned potential PET-OMat, first guess at the structure, which DFT may not use (4 atoms): 11 s on 4 vCPUs (AMD EPYC).", "The learned potential PET-OMat, screening and relaxations of candidate slabs, 3 runs (at most 128 atoms): from 31 s (1 face) to 2.4 min (13 faces) on 16 vCPUs, summing to 3.5 min.", "r²SCAN+rVV10 relaxation in a fixed cell (20 atoms, 15 k-points, cell with vacuum, 7 steps): 58 s on 4 vCPUs (Intel Xeon 6975P-C).", "r²SCAN+rVV10 relaxation in a fixed cell, 5 runs (cell with vacuum): from 21 s (28 atoms, 15 k-points, 5 steps) to 60 s (48 atoms, 9 k-points, 6 steps) on 16 vCPUs (AMD EPYC), summing to 3.4 min.", "r²SCAN+rVV10 single point, 4 runs: from 17 s (8 atoms, 144 k-points) to 32 s (16 atoms, 12 k-points, cell with vacuum) on 4 vCPUs, summing to 1.7 min.", "r²SCAN+rVV10 single point, 7 runs (cell with vacuum): from 12 s (32 atoms, 4 k-points) to 57 s (48 atoms, 16 k-points) on 16 vCPUs (AMD EPYC), summing to 3.5 min.", "r²SCAN+rVV10 single point, 4 runs: from 13 s (4 atoms, 231 k-points) to 2.5 min (24 atoms, 28 k-points, cell with vacuum) on 4 vCPUs, summing to 3.8 min.", "r²SCAN+rVV10 single point with band energies, 3 runs (cell with vacuum): from 29 s (28 atoms, 21 k-points, bands at 21 k-points) to 95 s (48 atoms, 16 k-points, bands at 20 k-points) on 16 vCPUs (AMD EPYC), summing to 3.5 min.", "r²SCAN+rVV10 single point with band energies (4 atoms, 108 k-points, bands at 1 k-point): 4 s on 4 vCPUs (Intel Xeon 6975P-C).", "HSE06 single point with band energies, 3 runs (4 atoms, 108 k-points): from 10 s (bands at 2 k-points) to 32 s (bands at 3 k-points) on 16 vCPUs, summing to 52 s.", "HSE06 single point, 4 runs (cell with vacuum): from 29 s (16 atoms, 12 k-points) to 91 s (32 atoms, 4 k-points) on 16 vCPUs, summing to 4.1 min.", "r²SCAN+rVV10 relaxation in a fixed cell (16 atoms, 15 k-points, cell with vacuum, 5 steps): 62 s on 4 vCPUs (Intel Xeon Platinum 8488C).", "r²SCAN+rVV10 relaxation in a fixed cell (24 atoms, 15 k-points, cell with vacuum, 6 steps): 22 s on 16 vCPUs (Intel Xeon).", "r²SCAN+rVV10 single point with band energies (24 atoms, 28 k-points, bands at 26 k-points, cell with vacuum): 24 s on 16 vCPUs (AMD EPYC).", "r²SCAN+rVV10 single point with band energies (4 atoms, 196 k-points, bands at 1 k-point): 5 s on 4 vCPUs (AMD EPYC).", "Together these used 5.8 vCPU-hours.", "These runs were for 4 cuts of its faces together."]}}